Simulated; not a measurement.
{"material": "amorphous SrTiO₃", "defect": "interstitial Ag", "method": "These results are calculated by density functional theory, in the hybrid HSE06 unless a key names another functional. The film is modelled by 6 periodic cells, with no surface, which were chosen from 8 for a low energy and a wide gap. First the learned potential PET-MAD-S 1.6 quenched them from the melt at about 60 K/ps, with springs to keep hot anions from pairing. r²SCAN then aged each by keeping whichever of over 100 local disturbances lowered it, and r²SCAN+rVV10 relaxed it to zero stress. Plain r²SCAN then relaxed its atoms once more. Each site is a random hollow of a cell. The film only relaxes about the defect, and isn't melted or annealed with it, so an impurity that was there during growth may be bonded otherwise. The search can move the defect by a bond or more, and to another place at each charge. Our plane-wave PAW DFT code relaxed each charge at fixed volume and spin, first in r²SCAN (500 eV) from distorted starts and from the neighbouring charges' structures, and then in HSE06 (450 eV) from the best of those, and at some sites also from the bond that two holes make in the cell with nothing added, at Γ. Spin–orbit coupling and zero-point motion are left out. Charged cells have Kumagai and Oba's correction, and vertical levels that of Gake et al., both in our own code, with the film's dielectric constants from perturbation theory in r²SCAN, at Γ in one to three of its cells. A carrier that is trapped away from the defect gets a point charge of its own, even in a neutral cell. Where such a neutral has one pair and no spin, the defect's point charge is shifted by the dipole of the ions' moves. With a distant carrier the correction is rough, and can be off by more than the error stated below.", "known_error": "In our tests, mostly on vacancies, H and main-group guests in oxides and nitrides, a site's thermodynamic level in HSE06 moved by 0.05 eV in VASP at the same structures (root mean square), by 0.2 in a cell four times as large, and by 0.2 with 60% more starts, which moved a mean of six sites by 0.1. Most hardly moved, and a few by 1 eV or more. Those starts moved HSE06's vertical levels by 0.4 eV, and formation energies in both HSE06 and r²SCAN by 0.2, apart from two sites in Si₃N₄. Where we compared them, HSE06's gaps of such cells lay from about 1.5 eV under measured ones (SiO₂ and AlN) to about 1 over (Nb₂O₅), so whether a level near an edge is in a real film's gap isn't settled.", "check_against_measurements": "In HSE06, eleven vertical levels in amorphous oxides were 0.9 eV from measured absorption, photoemission and detrapping energies (root mean square), which misses our bar of 0.6, though an absorption also has the attraction that these leave out. The error in a change was 1.2 eV, against 2.1 for predicting none. HSE06's thermodynamic levels in two silicate glasses failed against redox potentials in melts: under 80% of pairs were in order, and changes were worse than predicting none. A melt compensates each charge and these cells don't, and the errors follow the defect's charge, by about 1 eV for each unit.", "definitions": "A level is the Fermi level at which two relaxed charges are equal in energy, whatever barrier lies between them. A vertical level keeps the atoms of its first charge, and has no attraction between electron and hole. Each method's edges are its own highest filled and lowest empty levels of the same cell with nothing added. They can be tail states, and they and the film's own traps can lie on the miscoordinated atoms that a fast quench leaves. U is the level at which a charge gains an electron less that at which it loses one. It is given only at sites where every carrier is on or beside the defect, and the spin on the Ag changes in both steps with no bond between anions made or broken, so its mean needn't be the difference of the mean levels. A carrier counts as spread if under about half of it lies in a sphere of 15 atoms' volume. So small a cell can't hold a shallow, hydrogen-like state. A state with no unpaired electron is spin-restricted. Some vertical levels' final states were also tried with two unpaired electrons, of parallel or opposed spins, and the lowest that is on or beside the defect counts. Each method has its own state of each charge, which is the lowest that it found before any correction, except that one with a spread carrier has to be 0.7 eV lower to count, and one with a carrier trapped elsewhere 0.5 eV. Charges that weren't tried can be lower, as the film itself can trap further carriers. A bond is any contact within 0.45 Å of the covalent radii's sum that no third atom bridges at over 80°. But two cations, or two anions, that have two N or O neighbours in common count as bonded only if they share a filled orbital near the gap. Formation energies have the Fermi level at the method's own valence edge, and exchange atoms with fcc Ag. They leave out what the glass itself gained, where undoing the defect shows a gain. If the Ag held all the change, its formal valence would be the charge. An atom's spin or share is that in its Voronoi cell. Where a state lists contacts between the film's cations, two that have an N or O neighbour in common appear only if they share a filled orbital near the gap. A real bond can be missing from that list.", "charges_tried": ["+3", "+2", "+1", "0", "−1"], "site": "3 of 6", "place_angstrom": [8.08, 0.03, 8.54], "the_host_cells_atoms_by_number_of_bonds_in_r2scan": {"O": {"3": 5, "4": 50, "5": 7, "6": 1}, "Sr": {"6": 7, "7": 8, "8": 5, "9": 1}, "Ti": {"4": 3, "5": 11, "6": 7}}, "structure_before_relaxing_made_from_the_r2scan_host": {"lattice_angstrom": [[11.276, 0.061, 0.362], [0.058, 11.04, -0.125], [0.376, -0.13, 12.025]], "positions_angstrom": {"O1": [2.14, 9.88, 2.9], "O2": [3.63, 4.56, 11.23], "O3": [3.22, 4.97, 8.41], "O4": [2.1, 11.0, 0.43], "O5": [11.29, 9.67, 11.74], "O6": [5.73, 1.64, 10.66], "O7": [7.1, 1.14, 0.83], "O8": [6.98, 6.11, 3.68], "O9": [2.59, 9.4, 5.46], "O10": [4.28, 10.55, 9.58], "O11": [4.63, 5.08, 3.17], "O12": [5.54, 3.71, 0.81], "O13": [1.53, 6.75, 10.02], "O14": [5.35, 9.68, 12.7], "O15": [8.97, 7.04, 8.96], "O16": [0.37, 9.31, 8.55], "O17": [8.07, 4.92, 1.52], "O18": [10.39, 0.98, 8.86], "O19": [9.94, 7.05, 2.75], "O20": [-0.15, 11.78, 5.2], "O21": [0.63, 2.52, 0.6], "O22": [6.67, 8.73, 8.62], "O23": [0.37, 2.01, 3.26], "O24": [2.42, 8.28, 0.55], "O25": [10.29, 5.78, 11.93], "O26": [4.2, 2.72, 5.02], "O27": [6.93, 2.51, 6.36], "O28": [7.71, 4.92, 7.4], "O29": [10.54, 0.25, 1.98], "O30": [6.43, 3.23, 3.22], "O31": [10.13, 1.13, 11.49], "O32": [0.64, 5.27, 1.4], "O33": [10.93, 3.56, 9.68], "O34": [10.04, 6.41, 5.45], "O35": [6.11, 11.62, 7.82], "O36": [1.06, 6.45, 7.1], "O37": [7.2, 9.19, 2.48], "O38": [3.29, 2.39, 9.82], "O39": [5.06, 2.98, 8.04], "O40": [6.09, 7.84, 5.69], "O41": [0.86, 4.46, 4.18], "O42": [3.58, 0.94, 7.33], "O43": [8.44, 3.21, 11.34], "O44": [5.76, 6.49, 1.13], "O45": [10.09, 4.33, 3.09], "O46": [8.73, 1.11, 3.95], "O47": [5.36, 5.22, 5.94], "O48": [4.18, 8.35, 2.67], "O49": [6.08, 4.64, 9.6], "O50": [1.18, 0.4, 10.26], "O51": [10.3, 9.67, 4.11], "O52": [8.26, 2.51, 8.84], "O53": [4.23, 1.44, 2.59], "O54": [9.02, 9.31, 6.89], "O55": [5.28, 0.24, 5.3], "O56": [1.52, 2.73, 6.12], "O57": [1.11, 7.37, 3.73], "O58": [2.7, 3.57, 2.29], "O59": [9.91, 3.28, 6.23], "O60": [3.58, 7.83, 8.31], "O61": [3.52, 6.88, 4.87], "O62": [9.04, 9.82, 9.95], "O63": [7.53, 8.25, 11.92], "Sr64": [7.97, 4.18, 5.0], "Sr65": [3.69, 2.02, 12.33], "Sr66": [10.15, 5.21, 7.72], "Sr67": [8.67, 10.24, 0.58], "Sr68": [9.08, 2.47, 1.73], "Sr69": [6.44, 10.2, 10.55], "Sr70": [2.88, 4.71, 5.82], "Sr71": [5.87, 6.55, 7.92], "Sr72": [1.45, 1.84, 8.29], "Sr73": [8.78, 0.91, 6.92], "Sr74": [6.44, 11.49, 3.05], "Sr75": [0.22, 8.78, 1.76], "Sr76": [10.63, 7.65, 10.56], "Sr77": [1.16, 4.5, 11.0], "Sr78": [7.72, 5.71, 11.25], "Sr79": [2.66, 0.68, 4.68], "Sr80": [0.17, 8.72, 6.07], "Sr81": [8.3, 8.18, 4.55], "Sr82": [3.26, 5.99, 1.32], "Sr83": [2.47, 9.2, 10.27], "Sr84": [4.75, 9.56, 6.96], "Ti85": [6.33, 5.07, 2.27], "Ti86": [11.11, 6.03, 4.12], "Ti87": [11.38, 2.72, 5.44], "Ti88": [0.38, 0.63, 0.08], "Ti89": [5.36, 6.47, 4.74], "Ti90": [2.29, 6.6, 8.41], "Ti91": [4.55, 3.09, 3.28], "Ti92": [6.87, 2.4, 11.86], "Ti93": [0.91, 3.57, 2.28], "Ti94": [6.06, 8.39, 1.34], "Ti95": [9.81, 5.61, 1.68], "Ti96": [2.75, 8.32, 4.05], "Ti97": [10.36, 0.39, 3.93], "Ti98": [4.26, 4.02, 9.63], "Ti99": [9.67, 2.36, 10.08], "Ti100": [4.56, 1.1, 8.98], "Ti101": [6.92, 3.5, 8.09], "Ti102": [8.45, 8.73, 8.5], "Ti103": [3.23, 9.59, 1.41], "Ti104": [5.26, 1.64, 6.4], "Ti105": [10.87, 10.64, 9.9], "Ag106": [8.08, 0.03, 8.54]}}, "gap_in_hse06_ev": 4.63, "gap_in_r2scan_ev": 3.29, "levels": [{"charges": "+3/+2", "above_valence_edge_in_hse06_ev": 1.03, "below_conduction_edge_in_hse06_ev": 3.6, "above_valence_edge_in_r2scan_ev": 0.14, "notes_on_hse06": ["Here the spin changes on the atoms beside the Ag, and hardly on the Ag itself."]}, {"charges": "+2/+1", "above_valence_edge_in_hse06_ev": 0.67, "below_conduction_edge_in_hse06_ev": 3.96, "above_valence_edge_in_r2scan_ev": 0.04, "notes_on_hse06": ["Here the spin changes on the atoms beside the Ag, and hardly on the Ag itself."]}, {"charges": "+1/0", "above_valence_edge_in_hse06_ev": 3.62, "below_conduction_edge_in_hse06_ev": 1.01, "above_valence_edge_in_r2scan_ev": 2.95, "notes_on_hse06": ["Here a carrier lies mainly on the film's atoms beyond the defect's first neighbours at charge 0, in a trap that the film has anyway or that the defect made."]}, {"charges": "0/−1", "above_valence_edge_in_hse06_ev": 4.02, "below_conduction_edge_in_hse06_ev": 0.61, "above_valence_edge_in_r2scan_ev": 3.28, "notes_on_hse06": ["Here a carrier lies mainly on the film's atoms beyond the defect's first neighbours at charge 0 and −1, in a trap that the film has anyway or that the defect made."]}, {"charges": "+3/+1", "above_valence_edge_in_hse06_ev": 0.85, "below_conduction_edge_in_hse06_ev": 3.78, "above_valence_edge_in_r2scan_ev": 0.09}], "vertical_levels": [{"from_charge": "+2", "to_charge": "+1", "above_valence_edge_in_hse06_ev": 2.27, "below_conduction_edge_in_hse06_ev": 2.36}, {"from_charge": "+1", "to_charge": "+2", "above_valence_edge_in_hse06_ev": -0.45, "below_conduction_edge_in_hse06_ev": 5.08, "notes_on_hse06": ["Here it lies within the valence band."]}], "states_in_hse06": [{"charge": "+3", "unpaired_electrons": 0, "carriers": "on or beside the defect", "lowest_of_the_charges_tried_at_fermi_levels": "below 0.85 eV", "formation_energy_in_r2scan_ev": 0.0, "correction_included_in_hse06_ev": 1.57, "bonds_of_the_added_Ag": "O at 2.21, O at 2.30, O at 2.32, O at 2.43, Sr at 3.48 Å", "new_bonds_between_anions": ["O22–O35 at 1.45 Å"], "other_minima": [{"uncorrected_energy_over_this_in_hse06_ev": -0.3, "unpaired_electrons": 0, "carriers": "some trapped elsewhere in the film"}, {"uncorrected_energy_over_this_in_hse06_ev": 0.41, "unpaired_electrons": 0}, {"uncorrected_energy_over_this_in_hse06_ev": 0.83, "unpaired_electrons": 2, "carriers": "some trapped elsewhere in the film"}], "unpaired_electrons_tried_in_either_method": [0, 2], "starts": {"HSE06": 4, "r²SCAN": 23}, "largest_force_ev_per_angstrom": 0.04, "relaxed_positions_of_atoms_that_moved_over_0.15_angstrom": {"O3": [3.14, 4.81, 8.46], "O6": [5.64, 1.73, 10.78], "O7": [7.13, 1.25, 1.05], "O8": [7.04, 6.0, 3.8], "O9": [2.53, 9.43, 5.33], "O10": [4.24, 10.55, 9.82], "O15": [8.78, 7.25, 8.73], "O22": [6.5, 8.85, 8.44], "O24": [2.74, 8.28, 0.24], "O27": [6.82, 2.34, 6.49], "O28": [7.85, 4.72, 7.41], "O34": [10.21, 6.48, 5.46], "O35": [6.75, 10.21, 7.97], "O36": [1.27, 6.51, 7.1], "O38": [3.17, 2.33, 9.92], "O39": [5.15, 2.65, 8.27], "O40": [6.25, 7.77, 5.71], "O42": [3.73, 0.79, 7.52], "O44": [5.78, 6.46, 1.28], "O52": [8.15, 2.3, 8.88], "O54": [9.16, 9.4, 6.81], "O55": [5.23, 0.28, 5.43], "O57": [1.24, 7.27, 3.6], "O60": [3.74, 7.75, 8.6], "O61": [3.68, 7.07, 4.97], "O63": [7.33, 8.14, 11.91], "Sr64": [8.0, 3.99, 5.02], "Sr65": [3.64, 1.93, 12.44], "Sr67": [8.44, 10.26, 0.42], "Sr69": [5.31, 8.6, 10.57], "Sr70": [2.82, 4.84, 5.75], "Sr71": [6.31, 6.49, 7.82], "Sr73": [8.95, 0.95, 6.81], "Sr76": [10.49, 7.64, 10.46], "Sr78": [7.68, 5.61, 11.4], "Sr79": [2.56, 0.64, 4.49], "Sr83": [2.22, 9.25, 10.2], "Sr84": [4.56, 9.38, 6.74], "Ti92": [6.82, 2.4, 12.04], "Ti100": [4.35, 1.12, 9.27], "Ti102": [8.43, 8.98, 8.34], "Ti104": [5.03, 1.75, 6.37], "Ag106": [7.2, 0.37, 10.01]}}, {"charge": "+2", "unpaired_electrons": 1, "carriers": "on or beside the defect", "formation_energy_in_r2scan_ev": 0.15, "correction_included_in_hse06_ev": 0.86, "bonds_of_the_added_Ag": "O at 2.24, O at 2.32, O at 2.35, O at 2.38 Å", "atoms_with_most_spin": [{"atom": "O35", "spin": 0.5, "from_the_added_atom_angstrom": 2.4, "bonds": "Ti at 1.95, Ti at 2.06, Ag at 2.35, Sr at 2.52 Å"}, {"atom": "O42", "spin": 0.47, "from_the_added_atom_angstrom": 4.3, "bonds": "Ti at 2.00, Ti at 2.08, Sr at 2.61, Sr at 2.72 Å"}], "other_minima": [{"uncorrected_energy_over_this_in_hse06_ev": 0.16, "unpaired_electrons": 1}, {"uncorrected_energy_over_this_in_hse06_ev": 1.8, "unpaired_electrons": 1, "carriers": "some trapped elsewhere in the film"}, {"uncorrected_energy_over_this_in_hse06_ev": 2.28, "unpaired_electrons": 1, "carriers": "some trapped elsewhere in the film"}], "unpaired_electrons_tried_in_either_method": [1], "starts": {"HSE06": 5, "r²SCAN": 18}, "largest_force_ev_per_angstrom": 0.024, "relaxed_positions_of_atoms_that_moved_over_0.15_angstrom": {"O7": [7.13, 1.25, 0.99], "O10": [4.13, 10.67, 9.99], "O15": [8.93, 7.12, 8.76], "O24": [2.6, 8.27, 0.36], "O27": [6.87, 2.35, 6.44], "O28": [7.83, 4.72, 7.41], "O35": [5.74, 11.41, 7.81], "O36": [1.24, 6.55, 7.11], "O40": [6.23, 7.77, 5.66], "O42": [3.61, 0.79, 7.48], "O52": [8.14, 2.3, 8.87], "O57": [1.21, 7.29, 3.62], "O60": [3.73, 7.86, 8.6], "O61": [3.64, 6.99, 4.95], "O63": [7.34, 8.14, 11.9], "Sr64": [7.99, 4.03, 5.01], "Sr67": [8.43, 10.26, 0.4], "Sr69": [5.39, 8.72, 10.47], "Sr71": [6.26, 6.49, 7.81], "Sr73": [8.96, 0.96, 6.8], "Sr78": [7.68, 5.61, 11.38], "Sr83": [2.21, 9.25, 10.26], "Sr84": [4.68, 9.38, 6.75], "Ti100": [4.46, 1.1, 9.26], "Ag106": [7.25, 0.24, 9.68]}}, {"charge": "+1", "unpaired_electrons": 0, "carriers": "on or beside the defect", "lowest_of_the_charges_tried_at_fermi_levels": "above 0.85 eV and below 3.62 eV", "formation_energy_in_r2scan_ev": 0.18, "correction_included_in_hse06_ev": 0.34, "bonds_of_the_added_Ag": "O at 2.22, O at 2.27, O at 2.31, O at 2.51, Sr at 3.38 Å", "other_minima": [{"uncorrected_energy_over_this_in_hse06_ev": 0.09, "unpaired_electrons": 0}], "unpaired_electrons_tried_in_either_method": [0, 2], "starts": {"HSE06": 2, "r²SCAN": 17}, "largest_force_ev_per_angstrom": 0.029, "relaxed_positions_of_atoms_that_moved_over_0.15_angstrom": {"O3": [3.11, 4.87, 8.46], "O7": [7.16, 1.24, 1.02], "O15": [9.01, 7.13, 8.79], "O24": [2.56, 8.29, 0.41], "O36": [1.22, 6.54, 7.14], "O60": [3.78, 7.75, 8.59], "O63": [7.38, 8.15, 11.91], "Sr67": [8.46, 10.27, 0.41], "Sr69": [5.42, 8.69, 10.47], "Sr71": [6.1, 6.49, 7.79], "Sr73": [8.88, 0.97, 6.82], "Sr78": [7.68, 5.59, 11.35], "Sr83": [2.25, 9.26, 10.26], "Ag106": [7.34, 0.25, 9.74]}}, {"charge": "0", "unpaired_electrons": 1, "carriers": "some trapped elsewhere in the film", "lowest_of_the_charges_tried_at_fermi_levels": "above 3.62 eV and below 4.02 eV", "formation_energy_in_r2scan_ev": 3.13, "correction_included_in_hse06_ev": 0.04, "bonds_of_the_added_Ag": "O at 2.21, O at 2.28, O at 2.34, Sr at 3.45 Å", "atoms_with_most_spin": [{"atom": "Ti88", "spin": 0.86, "from_the_added_atom_angstrom": 5.3, "bonds": "O at 1.93, O at 1.96, O at 2.08, O at 2.13, O at 2.14, O at 2.21 Å"}], "unpaired_electrons_tried_in_either_method": [1], "starts": {"HSE06": 5, "r²SCAN": 22}, "largest_force_ev_per_angstrom": 0.028, "relaxed_positions_of_atoms_that_moved_over_0.15_angstrom": {"O1": [2.38, 9.77, 2.84], "O3": [3.41, 5.05, 8.33], "O4": [2.29, 11.01, 0.38], "O7": [7.17, 1.22, 1.0], "O8": [6.75, 6.64, 3.14], "O10": [4.35, 10.47, 9.69], "O14": [5.51, 9.51, 13.02], "O15": [9.14, 7.02, 8.88], "O20": [0.0, 11.93, 5.27], "O22": [6.68, 8.44, 8.64], "O24": [2.73, 8.35, 0.38], "O34": [10.21, 6.51, 5.41], "O36": [1.18, 6.54, 7.2], "O37": [7.37, 9.28, 2.58], "O40": [6.2, 7.93, 5.59], "O44": [5.55, 6.36, 0.84], "O46": [8.79, 1.04, 4.09], "O47": [5.6, 5.31, 5.52], "O48": [4.42, 8.01, 3.04], "O51": [10.54, 9.73, 4.22], "O56": [1.17, 3.23, 6.45], "O57": [1.3, 7.29, 3.6], "O59": [9.78, 3.32, 6.05], "O60": [3.7, 7.86, 8.58], "O61": [3.59, 7.02, 5.26], "O63": [7.58, 8.01, 12.17], "Sr64": [7.8, 4.23, 4.95], "Sr66": [10.3, 5.16, 7.62], "Sr67": [8.5, 10.21, 0.48], "Sr69": [5.51, 8.53, 10.71], "Sr71": [5.83, 6.4, 7.63], "Sr78": [7.81, 5.57, 11.19], "Sr81": [8.46, 8.29, 4.55], "Sr83": [2.33, 9.29, 10.27], "Ti85": [6.14, 5.12, 2.05], "Ti89": [5.35, 6.77, 4.52], "Ti94": [6.25, 8.18, 1.72], "Ti103": [3.3, 9.78, 1.27], "Ag106": [7.35, 0.14, 9.71]}}, {"charge": "−1", "unpaired_electrons": 2, "carriers": "some trapped elsewhere in the film", "lowest_of_the_charges_tried_at_fermi_levels": "above 4.02 eV", "formation_energy_in_r2scan_ev": 6.41, "correction_included_in_hse06_ev": -0.09, "bonds_of_the_added_Ag": "O at 2.21, O at 2.28, O at 2.34, Sr at 3.46 Å", "atoms_with_most_spin": [{"atom": "Ti88", "spin": 0.86, "from_the_added_atom_angstrom": 5.4, "bonds": "O at 1.94, O at 1.96, O at 2.07, O at 2.13, O at 2.14, O at 2.22 Å"}, {"atom": "Ti86", "spin": 0.78, "from_the_added_atom_angstrom": 8.5, "bonds": "O at 1.81, O at 1.99, O at 2.07, O at 2.17, O at 2.17, O at 2.37 Å"}], "other_minima": [{"uncorrected_energy_over_this_in_hse06_ev": 0.22, "unpaired_electrons": 2}, {"uncorrected_energy_over_this_in_hse06_ev": 0.99, "unpaired_electrons": 0}, {"uncorrected_energy_over_this_in_hse06_ev": 1.05, "unpaired_electrons": 0}], "unpaired_electrons_tried_in_either_method": [0, 2], "starts": {"HSE06": 5, "r²SCAN": 23}, "largest_force_ev_per_angstrom": 0.024, "relaxed_positions_of_atoms_that_moved_over_0.15_angstrom": {"O1": [2.43, 9.81, 2.84], "O3": [3.41, 5.05, 8.31], "O4": [2.3, 11.02, 0.36], "O7": [7.17, 1.21, 1.0], "O8": [6.76, 6.66, 3.12], "O10": [4.34, 10.46, 9.68], "O14": [5.5, 9.51, 12.98], "O15": [9.16, 7.04, 8.86], "O19": [9.91, 7.21, 2.6], "O20": [0.01, 11.94, 5.27], "O22": [6.68, 8.43, 8.64], "O24": [2.71, 8.35, 0.38], "O36": [1.2, 6.54, 7.16], "O37": [7.33, 9.31, 2.57], "O40": [6.25, 7.96, 5.59], "O44": [5.54, 6.35, 0.83], "O46": [8.81, 1.05, 4.09], "O47": [5.64, 5.34, 5.5], "O48": [4.44, 8.0, 3.01], "O51": [10.57, 9.74, 4.23], "O56": [1.17, 3.26, 6.46], "O57": [1.41, 7.3, 3.6], "O59": [9.8, 3.33, 6.03], "O60": [3.69, 7.86, 8.59], "O61": [3.67, 7.1, 5.32], "O63": [7.57, 8.01, 12.17], "Sr64": [7.83, 4.26, 4.93], "Sr66": [10.29, 5.2, 7.56], "Sr67": [8.51, 10.2, 0.5], "Sr69": [5.5, 8.52, 10.7], "Sr70": [2.86, 4.85, 5.7], "Sr71": [5.83, 6.4, 7.61], "Sr73": [8.87, 0.97, 6.78], "Sr78": [7.8, 5.56, 11.2], "Sr81": [8.48, 8.3, 4.53], "Sr82": [3.11, 6.04, 1.32], "Sr83": [2.32, 9.28, 10.27], "Ti85": [6.14, 5.12, 2.04], "Ti87": [11.4, 2.89, 5.47], "Ti89": [5.38, 6.8, 4.52], "Ti94": [6.23, 8.18, 1.73], "Ti103": [3.3, 9.8, 1.25], "Ag106": [7.35, 0.14, 9.7]}}]}